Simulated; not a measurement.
{"title": "Selective deposition: H₂ [hydrogen] on what Ru(dmbd)(CO)₃ [tricarbonyl(2,3-dimethylbutadiene)ruthenium] leaves on amorphous Al₂O₃ with 7.2 OH per nm²", "notation": "A star marks what is bound to the surface. ·H marks a molecule or ligand that has taken up a hydrogen. dmbd is 2,3-dimethylbutadiene and CO is carbonyl. Where an atom is called the face's, it may be the fragment's.", "series": [{"series": "Selective deposition: H₂ [hydrogen] on what Ru(dmbd)(CO)₃ [tricarbonyl(2,3-dimethylbutadiene)ruthenium] leaves on each surface", "what_changes": "the surface"}, {"series": "Selective deposition: H₂ [hydrogen] on what each precursor leaves on amorphous Al₂O₃ with 7.2 OH per nm²", "what_changes": "the precursor"}, {"series": "Selective deposition: each co-reactant on what Ru(dmbd)(CO)₃ [tricarbonyl(2,3-dimethylbutadiene)ruthenium] leaves on amorphous Al₂O₃ with 7.2 OH per nm²", "what_changes": "the co-reactant"}], "method": {"slab": "The slab was cut from a glass that the learned potential PET-MAD-S 1.6 quenched from the melt, and that r²SCAN+rVV10 relaxed to zero stress. Its lower part is held, and carries three split water molecules. That potential placed the water, and annealed the slab, and r²SCAN+rVV10 then chose among several forms. It carries the product of the fastest first reaction that was found, Ru(dmbd)(CO)₃ → Ru(dmbd)(CO)₂* + CO. For this record DFT relaxed all but the 52 held atoms of the slab's 132 (Al₃₆RuC₈H₂₄O₆₃), in a periodic cell of 10.36 by 10.70 Å at 90° (1.11 nm²) that is 30 Å high.", "dft": "Plane-wave PAW DFT, with a cutoff of 540 eV (around which the plane waves fade out), the Γ point alone, Gaussian smearing of 0.01 eV and a dipole correction. Each gas is one molecule in a box, at the same cutoff. Structures were converged on r²SCAN+rVV10's own forces, to 0.03 eV/Å unless a doubt says otherwise, by our optimiser, in which a learned potential only chooses the next point. Each energy is then a single point with a search for lower electronic states, magnetic ones included. The values in HSE06-D3(BJ), optB88-vdW, rev-vdW-DF2 and ωB97M-V are such single points on r²SCAN+rVV10's structures, and not those methods' own minima or saddles.", "search_for_poses": "The bound state is the lowest unreacted one that the searches for reactions met, so only places near the reacting sites were tried.", "search_for_reactions": "The sorts of reaction were chosen by rule, from the molecule's groups and the face's sites. Each was searched with the potential PET-MAD (PET-MAD-S 1.6, learned from r²SCAN without spin), with D3(BJ) added, from many docked starts at a few sites of each kind, by climbing from half-made bonds and by driving them. A second search with a learned potential proposed further paths. DFT followed the likeliest paths of the likeliest sorts, going by their tops and by how firmly their products are held. A product is its own path's, and a lower one may lie at another site. A saddle has a negative curvature in DFT, and was followed down on both sides. No barrier was searched for between the gas, the bound state and a path's own start. A lower path, or another reaction altogether, may exist.", "warnings": "The optimiser's points go through the program's interface for dynamics, which can warn of a trajectory's energy whenever the search jumps to an unrelated structure. A real change of electronic state at a given structure shows against its single point, and is then listed as a doubt.", "states": "All of these are r²SCAN+rVV10's, unless a key names another method. An atom's number is its place in the cell, and a bonded neighbour is any atom within about 1.3 times the sum of the covalent radii, which at a saddle can be a mere contact. Energies count from the surface before the step, with any arriving gas far away. An imaginary wavenumber is from DFT's curvature along a direction that the optimiser's model gave, so its size is a lower limit. A slab's gap and edges are those of the whole thin slab at its k-points, surface states and underside included, so they aren't the material's own. Where a molecule has no bound empty level, its LUMO is a state of its box. The dipole is the whole cell's, and is positive where its positive end is on top. Lists of vibrations hold the other atoms still, and so can give a smaller imaginary one. Positions are those of the molecule and the atoms that hold it, with the vacuum along +z."}, "known_errors": ["This method's transition states missed our check against measurements: r²SCAN+rVV10 put 18 of 19, mostly of small molecules on silicon and metals, lower against the gas than experiments do, and was off by 0.38 eV on average (76% of their mean size, or 3.7 decades in a rate at 250 °C), and rev-vdW-DF2 by 0.30 eV (59%). A second check judged r²SCAN+rVV10's mean errors by pass marks that we fixed beforehand. Its measurements are mostly of small molecules, and its desorptions mostly of weakly bound ones, near 200 K. The 55 free-energy barriers to desorption from metals were 22% off, mostly too high, which passes, but is no better than guessing one value for all (rev-vdW-DF2 was 30% off, mostly too low, and misses). Without Au and Ag r²SCAN+rVV10's error is 32%, which would miss. The 31 on bare oxides and graphite were 18% off, which passes (rev-vdW-DF2 was 29% off, and misses). The 20 prefactors of desorption were 1.5 decades off, mostly too high, which only just passes, but is no better than guessing one value for all. The 16 free-energy barriers to a first reaction on metals were 26% off, mostly too low, which misses (rev-vdW-DF2 was 26% off, mostly too low, and misses). The 14 free-energy barriers to a layer's decomposition on metals were 51% off, mostly too high, which misses, and is no better than guessing one value for all (rev-vdW-DF2 was 50% off, and misses). The worst was four times too high, in a perfect layer that left its fragments no free site, and 3 more layers gave no value. The 10 chances that a precursor reacts at a collision were 4.2 decades off, too high in 8, which misses, and is no better than guessing one value for all (rev-vdW-DF2 was 4.0 decades off, too high in 8, and misses). About half of those references are our estimates from the dose that saturates a face, whereas the calculation is for its best site. The 12 chances that H₂ or CH₄ reacts at a collision with a metal were 1.6 decades off, too high in 12, which passes (rev-vdW-DF2 was 1.0 decades off, too high in 10, and passes). The 43 full layers' densities were 27% off, which misses. On metals the outcome was right for 42 of 43 molecules that react on heating, and 18 of 27 that leave whole, which misses. Another 5 of its slowest cases hadn't ended. No rate was checked for a precursor of Mo, Ru or Hf, on a native oxide, or for any precursor on a layer.", "In r²SCAN+rVV10, 39 bound states moved by 0.02 eV on average (1% of the binding), and by 0.2 eV at most. The tops of 34 fastest reactions moved by 0.11 eV (11% of the barrier): four were lower by 0.1 to 0.5 eV, and three were higher, the worst by 0.8 and 1.2 eV. Once a slower reaction's top fell by 0.5 eV, which made it the fastest. Both searches share their potentials and their rules for sites, so they can miss the same path.", "Outside the rates, energies are electronic ones, extrapolated to no smearing, with no zero-point, thermal or entropy terms and no spin–orbit coupling. They hold for this slab and coverage, and the slab's size wasn't varied for this case.", "The face is one ideal slab, without steps, defects or impurities other than any that its description names, and it carries one such molecule in each cell.", "These are calculated steps on ideal slabs, and no forecast of whether or where a film grows, even where the methods agree. A rule that we built on such steps called 22 of 50 published cases of selective deposition rightly (44%), where always saying “no selectivity” gets 25.", "The Al₂O₃ slab isn't in its lowest form. The values here count from the slab as it was prepared, unless they say otherwise."], "doubts": ["This is one patch of 1.1 nm² of one glass, whose sites differ from each other and from other patches'."], "binding": {"value": {"quantity": "adsorption energy, which is negative where it binds. With its sign turned it's the barrier to desorption, if none lies in the way of adsorption", "eV": {"r²SCAN+rVV10": -0.1, "HSE06-D3(BJ)": -0.13, "optB88-vdW": -0.14, "rev-vdW-DF2": -0.11, "ωB97M-V": -0.12}, "agreement": "The slab's 5 methods with dispersion agree on the sign, and span 0.04 eV, or 40% of r²SCAN+rVV10's value."}, "held_by": "no bond or hydrogen bond, going by distances", "shortest_distances_Å": {"its H to the face's H": 2.42}, "states": {"the surface alone": {"bonded_neighbours_Å": {"O78": "Al72 1.75, Al65 1.76, Al89 1.92", "H110": "O109 0.96"}, "bader_charges_e": {"O78": -1.72, "H110": 0.58}, "gap_eV": {"r²SCAN+rVV10": 3.14, "HSE06-D3(BJ)": 3.83}, "band_edges_from_the_vacuum_eV": {"r²SCAN+rVV10": {"highest_filled": -5.2, "lowest_empty": -2.06}, "HSE06-D3(BJ)": {"highest_filled": -5.69, "lowest_empty": -1.85}}, "dipole_e_Å": -0.16}, "the free molecule": {"bonded_neighbours_Å": {"H133": "H134 0.74"}, "bader_charges_e": {"H133": 0.0}, "homo_lumo_gap_eV": {"r²SCAN+rVV10": 10.91, "HSE06-D3(BJ)": 11.49}}, "the bound molecule": {"bonded_neighbours_Å": {"O78": "Al72 1.75, Al65 1.76, Al89 1.92", "H110": "O109 0.96", "H133": "H134 0.75"}, "bader_charges_e": {"O78": -1.72, "H110": 0.58, "H133": 0.02, "sum over the atoms from the gas": 0.0}, "gap_eV": {"r²SCAN+rVV10": 3.17, "HSE06-D3(BJ)": 3.85}, "dipole_e_Å": -0.17}}, "vibrations": {"method": "r²SCAN+rVV10, harmonic, with imaginary wavenumbers written as negative", "moving_atoms": "H2", "zero_point_energy_less_the_reactants_eV": 0.05, "wavenumbers_per_cm": [4355, 353, 230, 164, 115, -40]}, "positions_Å": "Al65 5.14 6.13 14.32; Al72 7.07 8.51 13.86; O78 6.50 7.15 14.80; Al89 7.65 5.64 15.09; O109 3.00 8.37 16.77; H110 3.64 7.76 17.13; H133 6.02 7.53 17.49; H134 5.84 6.99 17.97"}, "reactions": [{"sort": "displacement of the whole fragment from the face", "equation": "Ru(dmbd)(CO)₂* + H₂ → Ru(dmbd)(CO)₂(H₂), which leaves the face", "reacting_bonds": {"where_the_path's_search_began": "at the grafted Ru", "bonds_to_form": ["Ru112–H134"], "bonds_to_break": ["Ru112–O109"], "pairs_that_the_search_drew_together": ["Ru112–H133"], "bonds_free_to_break_or_stay": ["H133–H134"]}, "outcome": "One saddle was found on the path.", "values": [{"quantity": "barrier, from the bound molecule to the highest saddle", "eV": {"r²SCAN+rVV10": 0.75, "HSE06-D3(BJ)": 0.75, "optB88-vdW": 0.74, "rev-vdW-DF2": 0.74, "ωB97M-V": 0.73}, "agreement": "The slab's 5 methods with dispersion span 0.02 eV, or 3% of r²SCAN+rVV10's value."}, {"quantity": "energy of the highest saddle, from the reactants apart", "eV": {"r²SCAN+rVV10": 0.65, "HSE06-D3(BJ)": 0.62, "optB88-vdW": 0.6, "rev-vdW-DF2": 0.64, "ωB97M-V": 0.61}, "agreement": "The slab's 5 methods with dispersion agree on the sign, and span 0.05 eV, or 8% of r²SCAN+rVV10's value."}, {"quantity": "reaction energy with all the products on the surface, from the reactants apart", "eV": {"r²SCAN+rVV10": 0.16, "HSE06-D3(BJ)": 0.03, "optB88-vdW": 0.21, "rev-vdW-DF2": 0.17, "ωB97M-V": 0.02}, "agreement": "The slab's 5 methods with dispersion agree on the sign, and span 0.19 eV, or 119% of r²SCAN+rVV10's value."}, {"quantity": "reaction energy with the by-product in the gas, from the reactants apart", "eV": {"r²SCAN+rVV10": 0.96, "HSE06-D3(BJ)": 0.85, "optB88-vdW": 1.11, "rev-vdW-DF2": 0.79, "ωB97M-V": 0.82}, "agreement": "The slab's 5 methods with dispersion agree on the sign, and span 0.32 eV, or 33% of r²SCAN+rVV10's value."}, {"quantity": "desorption energy of the by-product, which includes the surface's relaxation afterwards, with no barrier searched for", "eV": {"r²SCAN+rVV10": 0.8, "HSE06-D3(BJ)": 0.82, "optB88-vdW": 0.9, "rev-vdW-DF2": 0.62, "ωB97M-V": 0.8}, "agreement": "The slab's 5 methods with dispersion agree on the sign, and span 0.28 eV, or 35% of r²SCAN+rVV10's value."}], "states": [{"state": "the path's start", "is": "a minimum", "energy_eV": -0.1, "lengths_Å": {"Ru112–H134": 4.31, "Ru112–O109": 2.22, "Ru112–H133": 4.13, "H133–H134": 0.75}, "bonded_neighbours_Å": {"O109": "H110 0.96, Al73 1.86, Ru112 2.22", "Ru112": "C131 1.86, C129 1.87, C113 2.12, C118 2.20, C114 2.22, C116 2.23, O109 2.22", "H133": "H134 0.75", "H134": "H133 0.75"}, "bader_charges_e": {"O109": -1.34, "Ru112": 0.9, "H133": 0.02, "H134": -0.02, "sum over the atoms from the gas": 0.0}, "gap_eV": {"r²SCAN+rVV10": 3.17, "HSE06-D3(BJ)": 3.85}, "dipole_e_Å": -0.17}, {"state": "the saddle", "is": "a saddle", "energy_eV": 0.65, "lengths_Å": {"Ru112–H134": 2.52, "Ru112–O109": 2.99, "Ru112–H133": 2.59, "H133–H134": 0.76}, "angles_deg": {"O109–Ru112–H134": 62, "H133–H134–Ru112": 86}, "imaginary_wavenumber_per_cm": 216, "bonded_neighbours_Å": {"O109": "H110 0.96, Al73 1.81", "Ru112": "C131 1.86, C129 1.87, C113 2.10, C114 2.20, C118 2.21, C116 2.24", "H133": "H134 0.76", "H134": "H133 0.76"}, "bader_charges_e": {"O109": -1.38, "Ru112": 0.83, "H133": 0.04, "H134": -0.04}, "gap_eV": {"r²SCAN+rVV10": 2.85, "HSE06-D3(BJ)": 3.74}, "dipole_e_Å": 0.01}, {"state": "the path's end", "is": "a minimum", "energy_eV": 0.16, "lengths_Å": {"Ru112–H134": 1.78, "Ru112–O109": 3.67, "Ru112–H133": 1.79, "H133–H134": 0.86}, "bonded_neighbours_Å": {"O109": "H110 0.96, Al73 1.81", "Ru112": "H134 1.78, H133 1.79, C129 1.88, C131 1.90, C113 2.15, C114 2.19, C118 2.21, C116 2.21", "H133": "H134 0.86, Ru112 1.79", "H134": "H133 0.86, Ru112 1.78"}, "bader_charges_e": {"O109": -1.4, "Ru112": 0.8, "H133": 0.04, "H134": -0.05}, "gap_eV": {"r²SCAN+rVV10": 3.77, "HSE06-D3(BJ)": 4.37}, "dipole_e_Å": -0.03}, {"state": "the surface after the step", "is": "a minimum", "bonded_neighbours_Å": {"O109": "H110 0.96, Al73 1.79"}, "bader_charges_e": {"O109": -1.41}, "gap_eV": {"r²SCAN+rVV10": 4.59, "HSE06-D3(BJ)": 5.69}, "band_edges_from_the_vacuum_eV": {"r²SCAN+rVV10": {"highest_filled": -6.72, "lowest_empty": -2.13}, "HSE06-D3(BJ)": {"highest_filled": -7.6, "lowest_empty": -1.92}}, "dipole_e_Å": -0.24}, {"state": "the leaving gas", "is": "a molecule of RuC₈H₁₂O₂", "lengths_Å": {"Ru112–H134": 1.77, "Ru112–H133": 1.76, "H133–H134": 0.87}, "bonded_neighbours_Å": {"Ru112": "H133 1.76, H134 1.77, C129 1.89, C131 1.91, C113 2.15, C114 2.20, C118 2.21, C116 2.22", "H133": "H134 0.87, Ru112 1.76", "H134": "H133 0.87, Ru112 1.77"}, "bader_charges_e": {"Ru112": 0.77, "H133": -0.02, "H134": -0.01}, "homo_lumo_gap_eV": {"r²SCAN+rVV10": 4.29, "HSE06-D3(BJ)": 5.14}}], "vibrations_at_its_top": {"method": "r²SCAN+rVV10, harmonic, with imaginary wavenumbers written as negative", "moving_atoms": "C8H14O3Ru", "zero_point_energy_less_the_reactants_eV": 0.06, "wavenumbers_per_cm": [4175, 3860, 3637, 3188, 3171, 3119, 3109, 3089, 3084, 3083, 3060, 3019, 2995, 2024, 1936, 1517, 1505, 1494, 1488, 1478, 1470, 1447, 1405, 1392, 1343, 1260, 1209, 1057, 1042, 1035, 1029, 1015, 996, 924, 914, 890, 852, 768, 758, 732, 632, 586, 573, 557, 541, 531, 524, 522, 506, 494, 477, 467, 460, 449, 425, 407, 374, 357, 338, 332, 267, 240, 197, 193, 182, 166, 158, 148, 121, 99, 91, 73, 62, 50, 43, 30, 21, -249]}, "positions_Å": {"the saddle": "Al73 2.84 8.34 14.93; O109 2.99 8.57 16.72; H110 2.75 7.82 17.25; Ru112 3.42 10.96 18.47; C113 2.06 11.95 19.72; C114 1.68 10.54 19.75; C115 0.31 10.11 19.32; C116 2.72 9.66 20.15; C117 2.56 8.17 20.07; C118 4.00 10.22 20.48; H119 1.33 12.61 19.26; H120 2.57 12.39 20.57; H121 -0.12 10.90 18.70; H122 0.32 9.17 18.77; H123 -0.34 9.98 20.19; H124 3.51 7.69 19.81; H125 1.80 7.85 19.36; H126 2.27 7.78 21.05; H127 4.81 9.51 20.61; H128 4.06 11.09 21.11; C129 2.42 11.45 16.97; O130 1.75 11.73 16.08; C131 4.77 12.23 18.29; O132 5.52 13.12 18.28; H133 4.93 9.06 17.57; H134 5.42 9.53 17.91", "the surface after the step": "Al73 2.84 8.33 14.93; O109 3.00 8.61 16.69; H110 3.02 7.86 17.29"}}, {"sort": "displacement of the fragment's CO", "equation": "Ru(dmbd)(CO)₂* + H₂ → Ru(dmbd)(CO)(H₂)* + CO, with the co-reactant's H–H bond parted", "reacting_bonds": {"where_the_path's_search_began": "at the grafted Ru", "bonds_to_form": ["Ru112–H134"], "bonds_to_break": ["Ru112–C131"], "pairs_that_the_search_drew_together": ["Ru112–H133"], "bonds_free_to_break_or_stay": ["H133–H134"]}, "outcome": "Two saddles were found on the path.", "values": [{"quantity": "barrier, from the bound molecule to the highest saddle", "eV": {"r²SCAN+rVV10": 1.73, "HSE06-D3(BJ)": 1.64, "optB88-vdW": 1.65, "rev-vdW-DF2": 1.72, "ωB97M-V": 1.39}, "agreement": "The slab's 5 methods with dispersion span 0.34 eV, or 20% of r²SCAN+rVV10's value."}, {"quantity": "energy of the highest saddle, from the reactants apart", "eV": {"r²SCAN+rVV10": 1.63, "HSE06-D3(BJ)": 1.52, "optB88-vdW": 1.51, "rev-vdW-DF2": 1.62, "ωB97M-V": 1.27}, "agreement": "The slab's 5 methods with dispersion agree on the sign, and span 0.36 eV, or 22% of r²SCAN+rVV10's value."}, {"quantity": "reaction energy with all the products on the surface, from the reactants apart", "eV": {"r²SCAN+rVV10": 1.09, "HSE06-D3(BJ)": 0.97, "optB88-vdW": 1.05, "rev-vdW-DF2": 1.1, "ωB97M-V": 0.73}, "agreement": "The slab's 5 methods with dispersion agree on the sign, and span 0.37 eV, or 34% of r²SCAN+rVV10's value."}, {"quantity": "reaction energy with the by-product in the gas, from the reactants apart", "eV": {"r²SCAN+rVV10": 1.41, "HSE06-D3(BJ)": 1.34, "optB88-vdW": 1.44, "rev-vdW-DF2": 1.4, "ωB97M-V": 1.05}, "agreement": "The slab's 5 methods with dispersion agree on the sign, and span 0.39 eV, or 28% of r²SCAN+rVV10's value."}, {"quantity": "desorption energy of the by-product, which includes the surface's relaxation afterwards, with no barrier searched for", "eV": {"r²SCAN+rVV10": 0.31, "HSE06-D3(BJ)": 0.37, "optB88-vdW": 0.39, "rev-vdW-DF2": 0.3, "ωB97M-V": 0.32}, "agreement": "The slab's 5 methods with dispersion agree on the sign, and span 0.09 eV, or 29% of r²SCAN+rVV10's value."}], "states": [{"state": "saddle 2", "is": "a saddle", "energy_eV": 1.63, "lengths_Å": {"Ru112–H134": 2.11, "Ru112–C131": 4.51, "Ru112–H133": 2.58, "H133–H134": 0.77}, "angles_deg": {"C131–Ru112–H134": 37, "H133–H134–Ru112": 121}, "imaginary_wavenumber_per_cm": 192, "bonded_neighbours_Å": {"Ru112": "C129 1.83, C113 2.12, C114 2.15, C116 2.20, C118 2.24, O109 2.13", "C131": "O132 1.12", "H133": "H134 0.77", "H134": "H133 0.77"}, "bader_charges_e": {"Ru112": 0.71, "C131": 1.2, "H133": 0.0, "H134": -0.02}, "gap_eV": {"r²SCAN+rVV10": 2.42, "HSE06-D3(BJ)": 3.31}, "dipole_e_Å": -0.2}, {"state": "the path's end", "is": "a minimum", "energy_eV": 1.09, "lengths_Å": {"Ru112–H134": 1.57, "Ru112–C131": 4.17, "Ru112–H133": 1.64, "H133–H134": 1.75}, "bonded_neighbours_Å": {"Ru112": "H134 1.57, H133 1.64, C129 1.83, C113 2.15, C114 2.21, C116 2.29, C118 2.30, O109 2.21", "C131": "O132 1.13", "H133": "Ru112 1.64", "H134": "Ru112 1.57"}, "bader_charges_e": {"Ru112": 0.83, "C131": 1.2, "H133": -0.24, "H134": -0.1}, "gap_eV": {"r²SCAN+rVV10": 3.17, "HSE06-D3(BJ)": 3.88}, "dipole_e_Å": -0.11}, {"state": "the surface after the step", "is": "a minimum", "lengths_Å": {"Ru112–H134": 1.57, "Ru112–H133": 1.64, "H133–H134": 1.75}, "bonded_neighbours_Å": {"Ru112": "H134 1.57, H133 1.64, C129 1.83, C113 2.15, C114 2.21, C116 2.29, C118 2.30, O109 2.22", "H133": "Ru112 1.64", "H134": "Ru112 1.57"}, "bader_charges_e": {"Ru112": 0.83, "H133": -0.24, "H134": -0.1}, "gap_eV": {"r²SCAN+rVV10": 3.21, "HSE06-D3(BJ)": 3.92}, "band_edges_from_the_vacuum_eV": {"r²SCAN+rVV10": {"highest_filled": -5.15, "lowest_empty": -1.94}, "HSE06-D3(BJ)": {"highest_filled": -5.62, "lowest_empty": -1.7}}, "dipole_e_Å": -0.09}]}], "other_sorts_that_were_searched": [{"sort": "transfer of its hydrogen to the fragment's dmbd", "equation": "Ru(dmbd)(CO)₂* + H₂ → RuH(CO)₂(dmbd·H)*", "outcome": "DFT followed it, but its top, its product or its rate was unsound, so its values are left out. As calculated it wasn't clearly faster than those that are given, though it might be."}], "rates": {"about": "Rates are by transition-state theory, from each named method's energies on r²SCAN+rVV10's structures, with a value for each temperature. The spread is the range of the methods' logarithms. rev-vdW-DF2 and optB88-vdW are close kin, so their agreement shows little. Gases are ideal, with their translation, rigid rotation, symmetry number and spin. Calculated vibrations are r²SCAN+rVV10's harmonic ones, of the whole molecule and of the surface's light atoms that it engages. A small imaginary one counts as real, and any under 50 cm⁻¹ is raised to that. Every site is taken to cover 0.2 nm², to match the calculated one, to ignore its neighbours and to trap each molecule that strikes it while it's empty. Desorption follows from that by detailed balance. “At once” marks a constant over kT/h, about 10¹³ s⁻¹, where this theory fails and no spread is given. A reaction's rate is how fast an unreacted site is converted for good, if that were its only reaction. A product can fall back until its by-product leaves, or until a further step uses it up, which is assumed to take a second. Only the time that a site spends unreacted is counted, so a rate can exceed that step's. The rate includes the wait for a molecule, so it can't exceed the collisions, and methods that all reach that limit may still differ on the barrier. Tunnelling, other conformers and a weakly bound molecule's free gliding are left out, so the spread isn't the whole error. These are single steps on an ideal face, and not rates of growth.", "celsius": [150, 250, 350, 450], "gas_pressure_Pa": 10, "log10_collisions_with_a_site_per_second": [5.3, 5.2, 5.2, 5.1], "the_whole_molecule": {"vibrations": "calculated", "entropy_of_adsorption_J_per_mol_K_at_250_C_and_1_bar": -68, "desorption": {"log10_prefactor_per_second_at_250_C": 12.5, "arrhenius_activation_energy_eV_at_250_C": {"r²SCAN+rVV10": 0.01, "rev-vdW-DF2": 0.02, "optB88-vdW": 0.05, "HSE06-D3(BJ)": 0.04, "ωB97M-V": 0.03}, "log10_rate_constant_per_second": {"r²SCAN+rVV10": [12.4, 12.4, 12.4, 12.4], "rev-vdW-DF2": [12.3, 12.4, 12.4, 12.4], "optB88-vdW": [11.9, 12.1, 12.1, 12.2], "HSE06-D3(BJ)": [12.1, 12.2, 12.2, 12.2], "ωB97M-V": [12.2, 12.3, 12.3, 12.3], "spread": [0.5, 0.3, 0.3, 0.2]}}, "log10_share_of_sites_taken_if_it_did_not_react": {"r²SCAN+rVV10": [-7.1, -7.2, -7.3, -7.3], "rev-vdW-DF2": [-7.1, -7.2, -7.2, -7.3], "optB88-vdW": [-6.7, -6.8, -7.0, -7.0], "HSE06-D3(BJ)": [-6.8, -7.0, -7.1, -7.1], "ωB97M-V": [-6.9, -7.1, -7.1, -7.2], "spread": [0.4, 0.4, 0.3, 0.3]}}, "reactions": [{"equation": "Ru(dmbd)(CO)₂* + H₂ → Ru(dmbd)(CO)₂(H₂), which leaves the face", "vibrations": "calculated", "over_its_transition_state_from_the_bound_molecule": {"log10_prefactor_per_second_at_250_C": 11.9, "arrhenius_activation_energy_eV_at_250_C": {"r²SCAN+rVV10": 0.75, "rev-vdW-DF2": 0.74, "optB88-vdW": 0.74, "HSE06-D3(BJ)": 0.75, "ωB97M-V": 0.73}, "log10_rate_constant_per_second": {"r²SCAN+rVV10": [2.9, 4.6, 5.8, 6.6], "rev-vdW-DF2": [3.0, 4.7, 5.8, 6.7], "optB88-vdW": [3.0, 4.7, 5.8, 6.7], "HSE06-D3(BJ)": [3.0, 4.7, 5.8, 6.6], "ωB97M-V": [3.2, 4.9, 6.0, 6.8], "spread": [0.3, 0.3, 0.2, 0.2]}}, "log10_reverse_rate_constant_per_second": {"r²SCAN+rVV10": [7.9, 9.0, 9.8, 10.3], "rev-vdW-DF2": [8.2, 9.2, 10.0, 10.5], "optB88-vdW": [9.1, 10.0, 10.6, 11.0], "HSE06-D3(BJ)": [6.7, 8.0, 8.9, 9.6], "ωB97M-V": [6.7, 8.0, 9.0, 9.6], "spread": [2.4, 2.0, 1.7, 1.4]}, "desorption_of_its_by_product": {"log10_prefactor_per_second_at_250_C": 18.0, "arrhenius_activation_energy_eV_at_250_C": {"r²SCAN+rVV10": 0.69, "optB88-vdW": 0.79, "HSE06-D3(BJ)": 0.71, "ωB97M-V": 0.69}, "log10_rate_constant_per_second": {"r²SCAN+rVV10": [9.8, 11.4, 12.4, 13.2], "rev-vdW-DF2": [11.9, "at once", "at once", "at once"], "optB88-vdW": [8.6, 10.5, 11.7, 12.5], "HSE06-D3(BJ)": [9.5, 11.2, 12.2, 13.0], "ωB97M-V": [9.8, 11.4, 12.5, "at once"], "spread": [3.3, null, null, null]}}, "log10_chance_that_a_colliding_molecule_reacts_before_it_leaves": {"r²SCAN+rVV10": [-9.5, -7.8, -6.7, -5.8], "rev-vdW-DF2": [-9.3, -7.7, -6.6, -5.7], "optB88-vdW": [-9.5, -7.5, -6.3, -5.5], "HSE06-D3(BJ)": [-9.1, -7.5, -6.4, -5.6], "ωB97M-V": [-9.0, -7.4, -6.3, -5.5], "spread": [0.5, 0.4, 0.4, 0.3]}, "log10_rate_per_site_per_second_if_it_were_the_only_reaction": {"r²SCAN+rVV10": [-4.2, -2.6, -1.5, -0.7], "rev-vdW-DF2": [-4.1, -2.5, -1.4, -0.6], "optB88-vdW": [-4.2, -2.3, -1.1, -0.4], "HSE06-D3(BJ)": [-3.9, -2.3, -1.2, -0.5], "ωB97M-V": [-3.7, -2.2, -1.2, -0.4], "spread": [0.5, 0.4, 0.4, 0.3]}}, {"equation": "Ru(dmbd)(CO)₂* + H₂ → Ru(dmbd)(CO)(H₂)* + CO, with the co-reactant's H–H bond parted", "vibrations": "calculated", "over_its_transition_state_from_the_bound_molecule": {"log10_prefactor_per_second_at_250_C": 13.5, "log10_rate_constant_per_second": {"r²SCAN+rVV10": [-6.9, -3.0, -0.4, 1.6], "rev-vdW-DF2": [-6.8, -2.9, -0.3, 1.6], "optB88-vdW": [-6.0, -2.2, 0.3, 2.1], "HSE06-D3(BJ)": [-5.8, -2.1, 0.4, 2.2], "ωB97M-V": [-2.8, 0.3, 2.4, 3.9], "spread": [4.1, 3.3, 2.8, 2.3]}}, "log10_rate_per_site_per_second_if_it_were_the_only_reaction": {"r²SCAN+rVV10": [-14.0, -10.2, -7.6, -5.7], "rev-vdW-DF2": [-13.9, -10.1, -7.5, -5.6], "optB88-vdW": [-12.6, -9.1, -6.7, -5.0], "HSE06-D3(BJ)": [-12.7, -9.1, -6.7, -4.9], "ωB97M-V": [-9.8, -6.8, -4.7, -3.2], "spread": [4.2, 3.4, 2.9, 2.5]}}]}, "notes_on_the_results": {"doubts": ["The fragment is taken as given. By r²SCAN+rVV10 at 250 °C and 10 Pa it forms at 10^-7.8 s⁻¹ for each site."]}, "run_times": ["r²SCAN+rVV10 relaxation, with the learned potential PET-MAD choosing the steps, 14 runs (111 to 134 atoms): 49 to 250 s each on 16 vCPUs (AMD EPYC, Intel Xeon).", "r²SCAN+rVV10 single point, with a search for lower electronic states, 25 runs (111 to 134 atoms): 70 to 297 s each on 16 vCPUs (AMD EPYC, Intel Xeon).", "r²SCAN+rVV10 relaxation of a molecule in the DFT code, with the learned potential PET-MAD choosing the steps, 3 runs (2 to 23 atoms): 13 to 657 s each on 8 vCPUs (AMD EPYC, Intel Xeon).", "r²SCAN+rVV10 single point of a molecule in the DFT code, with a search for lower electronic states, 3 runs (2 to 23 atoms): 18 to 225 s each on 8 vCPUs (AMD EPYC, Intel Xeon).", "search for the step's paths with the learned potential PET-MAD and D3(BJ), 3 runs (134 atoms): 7,208 to 10,878 s each on 16 vCPUs (AMD EPYC).", "first guesses at the step's saddles with the learned potential PET-MAD and D3(BJ), 3 runs (134 atoms): 442 to 918 s each on 16 vCPUs (AMD EPYC, Intel Xeon).", "searches for saddles and their ends with a learned potential, and not DFT, 9 runs (134 atoms): 14 to 246 s each on one shared H100.", "turning groups about their bonds, with no energies, 3 runs: 2 to 3 s each on 4 vCPUs (AMD EPYC, Intel Xeon).", "checks of the proposed structures with the learned potential PET-MAD and D3(BJ), 3 runs (134 atoms): 292 to 456 s each on 8 vCPUs (AMD EPYC, Intel Xeon).", "r²SCAN+rVV10 search for saddles and their ends in the DFT code, with the learned potential PET-MAD choosing the steps, 3 runs (134 atoms): 1,913 to 2,136 s each on 32 vCPUs (AMD EPYC, Intel Xeon).", "r²SCAN+rVV10 search for saddles and their ends in the DFT code, with the learned potential PET-MAD choosing the steps, 2 runs (134 atoms): 278 to 350 s each on one H100.", "anneals by molecular dynamics, and relaxations with a learned potential, and not DFT, 3 runs (111 to 134 atoms): 66 to 95 s each on one shared H100.", "rev-vdW-DF2 single point of a molecule in the DFT code, with a search for lower electronic states, 3 runs (2 to 23 atoms): 10 to 99 s each on 8 vCPUs (AMD EPYC, Intel Xeon).", "optB88-vdW single point of a molecule in the DFT code, with a search for lower electronic states, 3 runs (2 to 23 atoms): 10 to 104 s each on 8 vCPUs (AMD EPYC, Intel Xeon).", "HSE06-D3(BJ) single point of a molecule in the DFT code, with a search for lower electronic states, 2 runs (2 atoms): 9 to 31 s each on 8 vCPUs (AMD EPYC, Intel Xeon).", "ωB97M-V single point of a molecule in the DFT code, with a search for lower electronic states, 2 runs (2 atoms): 25 to 129 s each on 8 vCPUs (AMD EPYC, Intel Xeon).", "rev-vdW-DF2 single point, with a search for lower electronic states (132 atoms): 85 s on 16 vCPUs (Intel Xeon).", "optB88-vdW single point, with a search for lower electronic states (132 atoms): 110 s on 16 vCPUs (Intel Xeon).", "HSE06-D3(BJ) single point, with a search for lower electronic states (132 atoms): 129 s on 16 vCPUs (AMD EPYC).", "ωB97M-V single point, with a search for lower electronic states (132 atoms): 438 s on 16 vCPUs (AMD EPYC).", "rev-vdW-DF2 single points on 3 structures in the DFT code, with a search for lower electronic states (134 atoms): 282 s on 16 vCPUs (Intel Xeon).", "optB88-vdW single points on 3 structures in the DFT code, with a search for lower electronic states (134 atoms): 437 s on 16 vCPUs (Intel Xeon).", "HSE06-D3(BJ) single points on 3 structures in the DFT code, with a search for lower electronic states (134 atoms): 52 s on one H100.", "ωB97M-V single points on 3 structures in the DFT code, with a search for lower electronic states (134 atoms): 96 s on one H100.", "rev-vdW-DF2 single points on 5 structures in the DFT code, with a search for lower electronic states (134 atoms): 149 s on 16 vCPUs (AMD EPYC).", "optB88-vdW single points on 5 structures in the DFT code, with a search for lower electronic states (134 atoms): 471 s on 16 vCPUs (Intel Xeon).", "HSE06-D3(BJ) single points on 5 structures in the DFT code, with a search for lower electronic states (134 atoms): 82 s on one H100.", "ωB97M-V single points on 5 structures in the DFT code, with a search for lower electronic states (134 atoms): 2,847 s on 16 vCPUs (AMD EPYC).", "HSE06-D3(BJ) single point of a molecule in the DFT code, with a search for lower electronic states (23 atoms): 55 s on 16 vCPUs (AMD EPYC).", "ωB97M-V single point of a molecule in the DFT code, with a search for lower electronic states (23 atoms): 314 s on 16 vCPUs (Intel Xeon).", "rev-vdW-DF2 single points on 4 structures in the DFT code, with a search for lower electronic states (134 atoms): 205 s on 16 vCPUs (AMD EPYC).", "optB88-vdW single points on 4 structures in the DFT code, with a search for lower electronic states (134 atoms): 144 s on 16 vCPUs (AMD EPYC).", "HSE06-D3(BJ) single points on 4 structures in the DFT code, with a search for lower electronic states (134 atoms): 635 s on 16 vCPUs (AMD EPYC).", "ωB97M-V single points on 4 structures in the DFT code, with a search for lower electronic states (134 atoms): 4,076 s on 16 vCPUs (Intel Xeon).", "r²SCAN+rVV10 force constants by finite differences in the DFT code, 18 runs (111 to 134 atoms): 104 to 2,402 s each on 16 vCPUs (AMD EPYC, Intel Xeon).", "r²SCAN+rVV10 force constants by finite differences in the DFT code, 3 runs (2 to 23 atoms): 24 to 833 s each on 8 vCPUs (AMD EPYC).", "r²SCAN+rVV10 single point, with a search for lower electronic states, 2 runs (132 to 134 atoms): 48 to 49 s each on 32 vCPUs (AMD EPYC).", "r²SCAN+rVV10 relaxation, with the learned potential PET-MAD choosing the steps (132 atoms): 201 s on 32 vCPUs (AMD EPYC).", "r²SCAN+rVV10 force constants by finite differences in the DFT code (134 atoms): 145 s on 32 vCPUs (AMD EPYC).", "rev-vdW-DF2 single point, with a search for lower electronic states (134 atoms): 32 s on 32 vCPUs (Intel Xeon).", "optB88-vdW single point, with a search for lower electronic states (134 atoms): 57 s on 32 vCPUs (Intel Xeon).", "HSE06-D3(BJ) single point, with a search for lower electronic states (134 atoms): 226 s on 32 vCPUs (Intel Xeon).", "ωB97M-V single point, with a search for lower electronic states (134 atoms): 313 s on 32 vCPUs (AMD EPYC)."]}